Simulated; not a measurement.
{"formula": "Cs3Mn2O4", "space_group": "P2_1/c", "property": "effective masses", "method": {"name": "r²SCAN+U without spin–orbit coupling or phonons, as the bare bands' conductivity masses, averaged over each edge's carriers at 300 K", "program": "The DFT code and BoltzTraP2 26.3.1"}, "notes": ["A carrier's mass is the harmonic mean over directions.", "The distance to the next band is the least at one k-point, among the states within 0.1 eV of the edge.", "The moments are held in their order, which a real crystal may have lost at 300 K. Another order, even of nearly the same energy, can halve or double a heavy mass.", "Values are capped at 50 mₑ. A heavier mass is only rough, and the interpolation's noise can make it far too light.", "These masses can depend strongly on the U, and with the same U two codes differed by a quarter in one of our tests. Real carriers in such a crystal may hop as small polarons, which are left out.", "Coordinates of k are in the reciprocal axes of the conventional cell.", "The remaining notes are on the crystal's structure and ground state.", "In our tests on oxides, the gap in r²SCAN with a U missed measured ones by 0.5 eV on average, and was about as often too wide as too narrow.", "r²SCAN+U can choose the wrong magnetic order, or give one to a crystal that really has none."], "caution": "Some of these results are doubtful; see the notes after them.", "structure": {"cell": {"a": 12.795, "b": 10.864, "c": 12.758, "beta": 118.77}, "sites": [["Cs", "4e", 0.0069, 0.141, 0.1044], ["Cs", "4e", 0.0914, 0.021, 0.6743], ["Cs", "4e", 0.1363, 0.6724, 0.729], ["Cs", "4e", 0.3416, 0.1603, 0.2673], ["Cs", "4e", 0.4376, 0.0018, 0.8297], ["Cs", "4e", 0.4765, 0.6627, 0.8929], ["Mn", "4e", 0.2007, 0.2424, 0.4508], ["Mn", "4e", 0.2452, 0.5066, 0.0043], ["Mn", "4e", 0.2579, 0.0077, 0.9855], ["Mn", "4e", 0.2979, 0.7432, 0.5444], ["O", "4e", 0.1217, 0.1014, 0.961], ["O", "4e", 0.1474, 0.6453, 0.9777], ["O", "4e", 0.1507, 0.0817, 0.3593], ["O", "4e", 0.2838, 0.6284, 0.4079], ["O", "4e", 0.2883, 0.1355, 0.6016], ["O", "4e", 0.289, 0.5861, 0.6247], ["O", "4e", 0.3223, 0.1406, 0.9391], ["O", "4e", 0.3915, 0.5976, 0.0782]], "relaxed_in": "r²SCAN+U (U = 1.7 eV on Mn)", "starting_structure": "a measured one from the Crystallography Open Database"}, "values": {"electron_mass_mₑ": "over 50", "electron_masses_by_direction_mₑ": {"along b": 42, "along a": "over 50", "normal to the ab plane": "over 50"}, "electron_density_of_states_mass_mₑ": 13, "effective_density_of_conduction_states_at_300_K_per_cm3": 1.2e+21, "conduction_bottom_at": "zone-boundary point k = (0.5, 0.5, −0.5)", "distance_to_the_next_conduction_band_of_its_spin_eV": 0.0, "hole_mass_mₑ": 9.3, "hole_masses_by_direction_mₑ": {"along b": 3.3, "along a": "over 50", "normal to the ab plane": "over 50"}, "hole_density_of_states_mass_mₑ": 8.6, "effective_density_of_valence_states_at_300_K_per_cm3": 6.3e+20, "valence_top_at": "zone-boundary point k = (0.5, 0, −0.5)", "distance_to_the_next_valence_band_of_its_spin_eV": 0.0}, "ground_state": {"method": "r²SCAN+U", "program": "dft", "energy_above_hull_meV_per_atom": 0, "magnetic_order": "antiferromagnetic", "kind_of_order_is_decided_in_this_method": false}, "notes_on_the_results": {"notes": ["The conduction band comes within 0.02 eV of its bottom at the zone-boundary point k = (0.5, 0, −0.5) too.", "Electrons, whose edge lies at the zone-boundary point k = (0.5, 0.5, −0.5): 41.7 mₑ along b, 67 along a and 160 normal to the ab plane, with a harmonic mean of 66. Their band comes within 0.02 eV of that edge at the zone-boundary point k = (0.5, 0, −0.5), where the gap counts as direct. Their density-of-states mass, with all bands and valleys, is 13.4 mₑ. At the edge's own wavevector, the next band of its spin lies 0.03 eV higher. Among the states within 0.1 eV of the edge, that vertical distance falls to zero.", "Holes, whose edge lies at the zone-boundary point k = (0.5, 0, −0.5): 3.26 mₑ along b, 75 along a and 2300 normal to the ab plane, with a harmonic mean of 9.35. Their density-of-states mass, with all bands and valleys, is 8.59 mₑ. At the edge's own wavevector, the next band of its spin lies 0.03 eV lower. Among the states within 0.1 eV of the edge, that vertical distance falls to zero.", "HSE06 puts the conduction bottom at Γ, so the electrons' masses may differ from these.", "The gap of these bands, 1.59 eV, is well under HSE06's, 2.69, but HSE06 can overstate the gaps of such compounds, so either may be the nearer.", "The remaining notes are on the crystal's structure and ground state.", "The magnetic order is undecided, since the lowest states are too close to rank with confidence.", "The gap depends on the order: in r²SCAN+U and on the same k-points, another state, with a net moment of 0.5 μB per formula unit, has a gap that is 0.06 eV narrower."], "on_the_method": {"known_error": "We have no test on magnets or on bands as narrow as its electrons' and holes', whose masses depend strongly on the functional and the U, and whose real carriers often hop as small polarons."}}, "run_times": {"this_property": ["r²SCAN+U single point with band energies, 6 runs (72 atoms, 36 k-points, spin-polarised): from 2.3 min (bands at 18 k-points) to 18 min (bands at 160 k-points) on 16 vCPUs, summing to 54 min.", "BoltzTraP2, band interpolation and Boltzmann transport (72 atoms, 26 bands, 108 irreducible k-points): 3 s on 4 vCPUs (AMD EPYC).", "Together these used 14 vCPU-hours."]}}